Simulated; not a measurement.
{"formula": "Pb2B2O5", "space_group": "P1", "property": "point defect", "of": {"defect": "O vacancy", "site": ["O", "1a", 0.9023, 0.4318, 0.407]}, "method": {"name": "r²SCAN supercell at one k-point, searched from several starting structures in PBEsol, corrected for its size, and set against HSE06's band edges", "program": "VASP 6.6.1, with our DFT code for the band edges and the permittivity, and pydefect 0.10.1 for the correction", "known_error": "Seven anion vacancies' levels were 0.6 eV from measured ones on average; formation energies were 0.5 eV off for Schottky and Frenkel pairs, nearly all in halides, and a like calculation of neutral oxygen vacancies was 0.8 eV off."}, "notes": ["The remaining notes are on the crystal's structure and ground state.", "The gap in r²SCAN is typically 20 to 30% too narrow, by our tests.", "With spin–orbit coupling a gap in r²SCAN is usually too narrow, so it needn't be nearer the real one than the gap without."], "caution": "Some of these results are doubtful; see the notes after them.", "structure": {"cell": {"a": 6.999, "b": 7.243, "c": 7.843, "alpha": 76.39, "beta": 76.63, "gamma": 73.66}, "sites": [["Pb", "1a", 0, 0, 0], ["Pb", "1a", 0.0168, 0.0841, 0.4871], ["Pb", "1a", 0.1926, 0.5564, 0.328], ["Pb", "1a", 0.566, 0.9541, 0.8559], ["Pb", "1a", 0.6642, 0.4707, 0.6621], ["Pb", "1a", 0.7514, 0.4872, 0.1711], ["B", "1a", 0.0431, 0.6396, 0.7983], ["B", "1a", 0.1895, 0.3099, 0.6991], ["B", "1a", 0.2023, 0.3453, 0.0069], ["B", "1a", 0.4906, 0.8596, 0.3942], ["B", "1a", 0.5234, 0.1634, 0.1583], ["B", "1a", 0.53, 0.1572, 0.4825], ["O", "1a", 0.0334, 0.2586, 0.0983], ["O", "1a", 0.0455, 0.1889, 0.7305], ["O", "1a", 0.0782, 0.5215, 0.6735], ["O", "1a", 0.117, 0.562, 0.9557], ["O", "1a", 0.305, 0.266, 0.8427], ["O", "1a", 0.3255, 0.2877, 0.5236], ["O", "1a", 0.3445, 0.3235, 0.1262], ["O", "1a", 0.4699, 0.9702, 0.2272], ["O", "1a", 0.4866, 0.6675, 0.4335], ["O", "1a", 0.5153, 0.9504, 0.5223], ["O", "1a", 0.614, 0.2102, 0.2933], ["O", "1a", 0.6627, 0.1712, 0.5965], ["O", "1a", 0.6709, 0.1463, 0.9938], ["O", "1a", 0.9023, 0.4318, 0.407], ["O", "1a", 0.9314, 0.8271, 0.7695]], "relaxed_in": "r²SCAN", "starting_structure": "a calculated one from the Materials Project"}, "values": {"host_band_gap_eV": 3.76, "stable_charges": [2, 0, -1, -2], "further_charges_may_be_stable": true, "transition_levels": [{"charges": "+2/0", "above_valence_band_eV": 2.45, "below_conduction_band_eV": 1.31}, {"charges": "0/-1", "above_valence_band_eV": 3.31, "below_conduction_band_eV": 0.45}, {"charges": "-1/-2", "above_valence_band_eV": 3.32, "below_conduction_band_eV": 0.45}], "formation_energy_with_fermi_level_at_valence_band_top_eV": {"+2": -3.62, "+1": -1.07, "0": 1.28, "-1": 4.6, "-2": 7.91}, "formation_energy_with_fermi_level_in_mid_gap_eV": 0.14, "growth_for_these_energies": {"favours_the_defect": "most", "chemical_potentials_from_elements_at_0_K_eV": {"O": -2.64}, "in_equilibrium_with": ["elemental Pb", "solid PbB₄O₇ from the Materials Project"]}, "opposite_growth": {"chemical_potentials_from_elements_at_0_K_eV": {"O": -1.1}, "in_equilibrium_with": ["O₂ gas at 1000 K and 1 bar"], "adds_to_formation_energy_eV": 1.54}, "unpaired_electrons": {"+2": 0, "0": 0, "-1": 1, "-2": 0}, "capture_of_a_carrier": {"charge_before": 0, "captures": "hole", "zero_phonon_line_eV": 2.35, "relaxation_energy_eV": 0.92, "mean_phonon_energy_meV": 37, "huang_rhys_factor": null, "classical_barrier_to_nonradiative_capture_eV": 0.55, "emission_peak_if_radiative_eV": 1.43, "emission_width_at_300_K_eV": 0.55}}, "ground_state": {"method": "r²SCAN", "program": "our DFT code", "energy_above_hull_meV_per_atom": 0, "magnetic_order": "none"}, "notes_on_the_results": {"notes": ["Charges from +2 to −2 were calculated, in a supercell of 108 atoms whose images lie 11.7 Å apart. There, at one mean-value k-point, away from Γ, VASP relaxed 16 defect structures with PBEsol, and then, with r²SCAN, the best at each charge that the defect held. A relaxation stops, often at its first step in the second functional, once it is predicted to gain under 4 meV more in the first or 8 meV in the second, and that gain is counted. One that runs out of steps may have up to 50 meV left. The size correction (after Kumagai and Oba) uses a static permittivity of 10.8 to 16.0 by axis. Of two sites it is on the one that is lowest at a charge of +2, by 0.93 eV in PBEsol. Its other charges were started only there, and on another site its levels may differ. Of the 15 sites that O has, only three were calculated.", "Aligned by the mean electrostatic potential, HSE06's valence-band top lies 0.48 eV below r²SCAN's, and its conduction-band bottom 0.19 eV above r²SCAN's, whose gap is 3.09 eV with the supercell's settings. These values leave out spin–orbit coupling, which narrows the ground state's gap by 0.14 eV. Unless it is said below, a deep level stays put while those edges move, so its depth changes by that edge's shift.", "The level (+2/0) takes more than one electron at once, but there the charge +1 lies 0.10 eV higher, so near that a negative U isn't shown.", "At a charge of +2, its 4 nearest Pb (at first 2.24 to 2.39 Å away) move by 0.2 to 0.5 Å outwards. At a charge of 0, its 4 nearest Pb (at first 2.24 to 2.39 Å away) move by up to 0.1 Å outwards and 0.2 Å inwards. At a charge of −1, with one unpaired electron and 46% of the atoms' spin on two Pb, its 4 nearest Pb (at first 2.24 to 2.39 Å away) move by up to 0.2 Å outwards and 0.4 Å inwards. At a charge of −2, its 4 nearest Pb (at first 2.24 to 2.39 Å away) move by up to 0.3 Å outwards and 0.6 Å inwards.", "At a charge of 0 the defect can capture a hole from the valence-band top, which frees 2.35 eV. The atoms then move, by 12.1 amu^½ Å in mass-weighted distance, and give 0.92 eV to phonons, so the emission peaks at 1.43 eV. Of that relaxation, 0.29 eV is the correction for the cell's size, mostly for the ions' polarisation beyond it. The motion and its forces are only those within the cell. By the forces that set off that motion, the phonons' mean energy is 37 meV, and so the Huang–Rhys factor is 25. That makes the band 0.43 eV wide at half its height in the cold, and 0.55 eV at 300 K. The two states' parabolas cross 0.55 eV up, which is the classical barrier to capture without light. Any error in HSE06's gap passes into these energies. This capture is at the level (+1/0), 2.35 eV above the valence-band top and 1.41 eV below the conduction-band bottom. That isn't among the levels above, since the state at a charge of +1 misses being stable by 0.10 eV where it comes nearest. In that state, with one unpaired electron and 43% of the atoms' spin on one Pb, its 4 nearest Pb (at first 2.24 to 2.39 Å away) move by up to 0.6 Å outwards and 0.2 Å inwards. Stiff modes rule the phonons' mean energy, and far softer ones the atoms' motion, so that Huang–Rhys factor can't be trusted. The hole is taken from its band's edge, though by this method it first traps itself in this crystal, by 0.64 eV, which would lower the zero-phonon line by as much. In our tests in GaN, this method's emission peaks were 0.15 to 0.9 eV too low.", "It didn't settle on every site, so a lower one may have been missed.", "O₂ is taken as no richer than at 1000 K and 1 bar, and all else is at 0 K. With the Fermi level less than 1.81 eV above the valence-band top its energy is below zero, so it would form until it had pushed the Fermi level back.", "The charge −1 is stable by only 0.01 eV, which is within this method's error, so it may not be stable at all. In such a compound of Pb, HSE06's gap may be too wide as well as too narrow, and the levels' depths err with it. The edges' error also passes into the formation energies of charged states, and of those with a shallow or localised carrier."]}, "run_times": {"this_property": ["Our DFT code, r²SCAN single point (27 atoms, 36 k-points): 12 s on 16 vCPUs (AMD EPYC).", "Our DFT code, HSE06 single point with band energies (27 atoms, 18 k-points, bands at 4 k-points): 3.3 min on 16 vCPUs (AMD EPYC).", "Our DFT code, r²SCAN single point with band energies (27 atoms, 60 k-points, bands at 4 k-points): 17 s on 16 vCPUs (AMD EPYC).", "Our DFT code, r²SCAN DFPT Γ-point phonons, permittivity and Born charges with their ground state (27 atoms, 36 k-points, further k-points of its own for the field's response): 1.8 min on 16 vCPUs (AMD EPYC).", "pydefect, finite-size charge corrections, 17 runs: 2 to 4 s each on 4 vCPUs, summing to 42 s.", "Its runs, timed or not, include those on the perfect crystal, and any on an element, but not those behind its hull of competing phases."]}}